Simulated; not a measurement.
{"formula": "Cs3Co2F9", "space_group": "C2/c", "property": "effective masses", "method": {"name": "r²SCAN+U without spin–orbit coupling or phonons, as the bare bands' conductivity masses, averaged over each edge's carriers at 300 K", "program": "The DFT code and BoltzTraP2 26.3.1"}, "notes": ["A carrier's mass is the harmonic mean over directions.", "The distance to the next band is the least at one k-point, among the states within 0.1 eV of the edge.", "A density-of-states mass is that of one band with both spins which would hold as many carriers.", "The moments are held in their order, which a real crystal may have lost at 300 K. Another order, even of nearly the same energy, can halve or double a heavy mass.", "Values are capped at 50 mₑ. A heavier mass is only rough, and the interpolation's noise can make it far too light.", "These masses can depend strongly on the U, and with the same U two codes differed by a quarter in one of our tests. Real carriers in such a crystal may hop as small polarons, which are left out.", "Coordinates of k are in the reciprocal axes of the conventional cell.", "The remaining notes are on the crystal's structure and ground state.", "In our tests on five chlorides and bromides, the gap in r²SCAN with a U was up to 1.5 eV too narrow. We have tested no fluoride, whose gap may be several eV too narrow.", "r²SCAN+U can choose the wrong magnetic order, or give one to a crystal that really has none.", "With a U, an order of the d orbitals can distort a crystal far more than it really does."], "caution": "Some of these results are doubtful; see the notes after them.", "structure": {"cell": {"a": 11.609, "b": 10.949, "c": 7.966, "beta": 94.43}, "sites": [["Cs", "4e", 0, 0.0874, 0.25], ["Cs", "8f", 0.1721, 0.4239, 0.0945], ["Co", "8f", 0.0969, 0.2516, 0.653], ["F", "4e", 0, 0.6116, 0.25], ["F", "8f", 0.0655, 0.1826, 0.8812], ["F", "8f", 0.0751, 0.3208, 0.4441], ["F", "8f", 0.1596, 0.1022, 0.5867], ["F", "8f", 0.2298, 0.3173, 0.7543]], "relaxed_in": "r²SCAN+U (U = 2.3 eV on Co)", "starting_structure": "a calculated one from the Alexandria database"}, "values": {"electron_mass_mₑ": "over 50", "electron_masses_by_direction_mₑ": {"at 5° from [10−1]": "over 50", "along b": "over 50", "at 26° from [101]": "over 50"}, "electron_density_of_states_mass_mₑ": 22, "effective_density_of_conduction_states_at_300_K_per_cm3": 2.6e+21, "conduction_bottom_at": "zone-boundary point k = (1, 0, 0)", "distance_to_the_next_conduction_band_of_its_spin_eV": 0.0, "distance_to_the_conduction_bottom_of_the_other_spin_eV": 4.61, "hole_mass_mₑ": 46, "hole_masses_by_direction_mₑ": {"along [10−1]": 17, "along b": "over 50", "at 23° from [101]": "over 50"}, "hole_density_of_states_mass_mₑ": 16, "effective_density_of_valence_states_at_300_K_per_cm3": 1.6e+21, "valence_top_at": "Γ", "distance_to_the_next_valence_band_of_its_spin_eV": 0.0, "distance_to_the_valence_top_of_the_other_spin_eV": 0.33}, "ground_state": {"method": "r²SCAN+U", "program": "dft", "energy_above_hull_meV_per_atom": 10, "magnetic_order": "ferromagnetic", "kind_of_order_is_decided_in_this_method": false}, "notes_on_the_results": {"notes": ["The conduction band comes within 0.02 eV of its bottom at a point near k = (0, 0.44, 0) too.", "Electrons, whose edge lies at the zone-boundary point k = (1, 0, 0): 200 mₑ at 5° from [10−1], 410 along b and 530 at 26° from [101], with a harmonic mean of 330. Their band comes within 0.02 eV of that edge at a point near k = (0, 0.44, 0), where the gap counts as direct. Their density-of-states mass, that of one band with both spins which would hold as many carriers as all their valleys do, is 22.1 mₑ. At the edge's own wavevector, the next band of its spin lies 0.01 eV higher. Among the states within 0.1 eV of the edge, that vertical distance falls to zero. The other spin's edge lies about 4.61 eV higher.", "The valence band comes within 0.02 eV of its top at a point near k = (0, 0.44, 0) too.", "Holes, whose edge lies at Γ: 16.8 mₑ along [10−1], 290 along b and 560 at 23° from [101], with a harmonic mean of 46.3. Their band comes within 0.02 eV of that edge at a point near k = (0, 0.44, 0), where the gap counts as direct. Their density-of-states mass, that of one band with both spins which would hold as many carriers as all their valleys do, is 15.8 mₑ. At the edge's own wavevector, the next band of its spin lies 0.05 eV lower. Among the states within 0.1 eV of the edge, that vertical distance falls to zero. The other spin's edge lies about 0.33 eV lower.", "The gap of these bands, 2.35 eV, is well under HSE06's, 3.96, but HSE06 can overstate the gaps of such compounds, so either may be the nearer.", "The interpolation failed our checks on a uniform k-mesh of 108 points, so these masses are from one of 288, with any finer points near the band edges.", "The remaining notes are on the crystal's structure and ground state.", "The crystal's relaxation began in space group R-3c with 28 atoms in the primitive cell, and didn't keep that symmetry.", "The magnetic order is undecided, since the lowest states are too close to rank with confidence."], "on_the_method": {"known_error": "We have no test on magnets or on bands as narrow as its electrons' and holes', whose masses depend strongly on the functional and the U, and whose real carriers often hop as small polarons."}}, "run_times": {"this_property": ["r²SCAN+U single point with band energies, 16 runs (28 atoms, 80 k-points, spin-polarised): from 19 s (bands at 2 k-points) to 1.7 min (bands at 160 k-points) on 16 vCPUs (AMD EPYC), summing to 18 min.", "BoltzTraP2, band interpolation and Boltzmann transport, 2 runs (28 atoms, 16 bands): 5 s (70 irreducible k-points) and 8 s (457 irreducible k-points) on 4 vCPUs (Intel Xeon).", "Together these used 4.7 vCPU-hours."]}}